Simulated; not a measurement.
{"formula": "CuAlTeSe", "space_group": "I2_12_12_1", "property": "shifts of the vibrations at Γ with pressure", "method": {"name": "harmonic modes at Γ, from force constants by perturbation theory in r²SCAN, in cells with 2% less and more volume, with the shape and atoms relaxed", "program": "The DFT code, with our own scripts for the modes and their slopes", "known_error": "In our tests on 14 insulators without moments, half of 62 measured slopes, all under 10 cm⁻¹ per GPa, were met within 0.4, and nine in ten within 1.1."}, "notes": ["A Grüneisen parameter is −d ln ν/d ln V, and a slope is that times the frequency over the bulk modulus, both at zero pressure and 0 K.", "In our tests, two codes' Grüneisen parameters differed by up to 0.15 for lines above 170 cm⁻¹, and mostly by up to 0.4 for those from 90 to 150, and none under 90 was compared. For a line near 90 cm⁻¹ that pressure softens fast, they were −5.9 and −4.4.", "Polar modes are taken at their transverse frequencies.", "The values leave out spin–orbit coupling.", "The remaining notes are on the crystal's structure and ground state.", "r²SCAN puts Cu's and Ag's filled d levels too high, so such a compound's gap is typically 0.6 to 1.1 eV too narrow, and can close.", "With spin–orbit coupling a gap in r²SCAN is usually too narrow, so it needn't be nearer the real one than the gap without."], "structure": {"cell": {"a": 5.835, "b": 5.831, "c": 11.495}, "sites": [["Cu", "4c", 0, 0.25, 0.1362], ["Al", "4c", 0, 0.25, 0.6341], ["Te", "4b", 0.25, 0.0091, 0], ["Se", "4a", 0.7447, 0, 0.25]], "relaxed_in": "r²SCAN", "starting_structure": "a calculated one from the Open Quantum Materials Database"}, "values": {"highest_mode_slope_cm-1_per_GPa": 6.2, "highest_mode_gruneisen_parameter": 1.13, "least_gruneisen_parameter_of_modes_from_50_cm-1": -1.3, "modes": [{"frequency_cm-1": 60, "symmetry": "B3", "allowed_in": "Raman and infrared", "gruneisen_parameter": -1.3, "slope_cm-1_per_GPa": -1.2, "kinetic_energy_and_motion": "Cu 48%, Te 30%, Se 18%"}, {"frequency_cm-1": 60, "symmetry": "B2", "allowed_in": "Raman and infrared", "gruneisen_parameter": -0.1, "slope_cm-1_per_GPa": -0.1, "kinetic_energy_and_motion": "Cu 56%, Se 21%, Te 21%"}, {"frequency_cm-1": 84, "symmetry": "B1", "allowed_in": "Raman and infrared", "gruneisen_parameter": 0.2, "slope_cm-1_per_GPa": 0.3, "kinetic_energy_and_motion": "Te 43%, Cu 34%"}, {"frequency_cm-1": 88, "symmetry": "A", "allowed_in": "Raman", "gruneisen_parameter": 0.6, "slope_cm-1_per_GPa": 0.8, "kinetic_energy_and_motion": "Cu 53%, Te 34%"}, {"frequency_cm-1": 91, "symmetry": "B3", "allowed_in": "Raman and infrared", "gruneisen_parameter": 0.2, "slope_cm-1_per_GPa": 0.3, "kinetic_energy_and_motion": "Te 61%, Cu 25%"}, {"frequency_cm-1": 105, "symmetry": "B2", "allowed_in": "Raman and infrared", "gruneisen_parameter": -0.2, "slope_cm-1_per_GPa": -0.3, "kinetic_energy_and_motion": "Se 58%, Al 20%, Cu 18%"}, {"frequency_cm-1": 143, "symmetry": "B3", "allowed_in": "Raman and infrared", "gruneisen_parameter": 3.3, "slope_cm-1_per_GPa": 7.6, "kinetic_energy_and_motion": "Cu 51%, Se 38%; stretches Cu–Se"}, {"frequency_cm-1": 152, "symmetry": "B2", "allowed_in": "Raman and infrared", "gruneisen_parameter": 1.8, "slope_cm-1_per_GPa": 4.3, "kinetic_energy_and_motion": "Cu 72%, Te 21%"}, {"frequency_cm-1": 155, "symmetry": "B1", "allowed_in": "Raman and infrared", "gruneisen_parameter": 1.6, "slope_cm-1_per_GPa": 4.0, "kinetic_energy_and_motion": "Te 52%, Se 40%"}, {"frequency_cm-1": 155, "symmetry": "A", "allowed_in": "Raman", "gruneisen_parameter": 1.5, "slope_cm-1_per_GPa": 3.8, "kinetic_energy_and_motion": "Te 61%, Cu 26%"}, {"frequency_cm-1": 170, "symmetry": "B2", "allowed_in": "Raman and infrared", "gruneisen_parameter": 3.21, "slope_cm-1_per_GPa": 8.8, "kinetic_energy_and_motion": "Se 65%, Cu 33%; stretches Cu–Se"}, {"frequency_cm-1": 171, "symmetry": "B3", "allowed_in": "Raman and infrared", "gruneisen_parameter": 2.13, "slope_cm-1_per_GPa": 5.9, "kinetic_energy_and_motion": "Cu 55%, Te 45%"}, {"frequency_cm-1": 173, "symmetry": "A", "allowed_in": "Raman", "gruneisen_parameter": 1.95, "slope_cm-1_per_GPa": 5.4, "kinetic_energy_and_motion": "Se 76%, Cu 20%; stretches Cu–Se"}, {"frequency_cm-1": 175, "symmetry": "B1", "allowed_in": "Raman and infrared", "gruneisen_parameter": 2.38, "slope_cm-1_per_GPa": 6.7, "kinetic_energy_and_motion": "Se 48%, Cu 35%, Te 17%; stretches Cu–Se"}, {"frequency_cm-1": 179, "symmetry": "B1", "allowed_in": "Raman and infrared", "gruneisen_parameter": 1.21, "slope_cm-1_per_GPa": 3.5, "kinetic_energy_and_motion": "Se 59%, Te 37%"}, {"frequency_cm-1": 307, "symmetry": "B1", "allowed_in": "Raman and infrared", "gruneisen_parameter": 1.42, "slope_cm-1_per_GPa": 7.0, "kinetic_energy_and_motion": "Al 76%, Se 16%; stretches Al–Se"}, {"frequency_cm-1": 310, "symmetry": "B2", "allowed_in": "Raman and infrared", "gruneisen_parameter": 1.59, "slope_cm-1_per_GPa": 7.9, "kinetic_energy_and_motion": "Al 77%, Se 21%; stretches Al–Se"}, {"frequency_cm-1": 312, "symmetry": "B3", "allowed_in": "Raman and infrared", "gruneisen_parameter": 1.39, "slope_cm-1_per_GPa": 7.0, "kinetic_energy_and_motion": "Al 85%"}, {"frequency_cm-1": 334, "symmetry": "B2", "allowed_in": "Raman and infrared", "gruneisen_parameter": 1.09, "slope_cm-1_per_GPa": 5.9, "kinetic_energy_and_motion": "Al 89%"}, {"frequency_cm-1": 336, "symmetry": "B3", "allowed_in": "Raman and infrared", "gruneisen_parameter": 1.17, "slope_cm-1_per_GPa": 6.3, "kinetic_energy_and_motion": "Al 86%; stretches Al–Se"}, {"frequency_cm-1": 340, "symmetry": "A", "allowed_in": "Raman", "gruneisen_parameter": 1.13, "slope_cm-1_per_GPa": 6.2, "kinetic_energy_and_motion": "Al 91%; stretches Al–Se"}], "bulk_modulus_GPa": 62, "percent_change_of_axes_for_1_percent_of_volume": {"a": 0.37, "b": 0.32, "c": 0.31}}, "ground_state": {"method": "r²SCAN", "program": "dft", "energy_above_hull_meV_per_atom": 26, "magnetic_order": "none"}, "notes_on_the_results": {"notes": ["A separate calculation of its harmonic spectrum, by frozen waves, found no imaginary mode at its own wavevectors."]}, "run_times": {"this_property": ["r²SCAN relaxation in a fixed cell, 6 runs (8 atoms, 200 k-points): from 10 s (1 step) to 19 s (5 steps) on 16 vCPUs (AMD EPYC), summing to 90 s.", "r²SCAN DFPT Γ-point phonons with their ground state, 3 runs (8 atoms, 128 k-points): 19 to 51 s each on 16 vCPUs, summing to 97 s.", "Together these used 50 vCPU-minutes."]}}